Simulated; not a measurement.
{"formula": "MgRuPdSn", "space_group": "F-43m", "property": "Mössbauer parameters", "of": {"nucleus": "99Ru"}, "method": {"name": "r²SCAN", "program": "dft", "known_error": "In our tests its isomer shifts missed 11 measured ones by 0.06 mm/s on average, of a range of 1.9."}, "notes": ["The parameters are for atoms at rest. Velocities are for the γ ray of 89.4 keV.", "The isomer shift is against Ru metal, from the density at the nucleus by a straight line that is fitted to the measured shifts of 11 sites. Four of those are complex ions, which we calculated in salts of our own choice.", "The values leave out spin–orbit coupling."], "values": {"sites": {"Ru": {"isomer_shift_mm_per_s": -0.73, "quadrupole_coupling_mm_per_s": 0}}}, "structure": {"cell": {"a": 6.34}, "sites": [["Mg", "4a", 0, 0, 0], ["Ru", "4c", 0.25, 0.25, 0.25], ["Pd", "4d", 0.75, 0.75, 0.75], ["Sn", "4b", 0.5, 0.5, 0.5]], "relaxed_in": "r²SCAN", "starting_structure": "a calculated one from the Alexandria database"}, "ground_state": {"method": "r²SCAN", "program": "dft", "energy_above_hull_meV_per_atom": 38, "magnetic_order": "none"}, "notes_on_the_results": {"notes": ["By Löwdin's projections, Ru's d orbitals hold 7.91 electrons. These counts move charge from anions to cations, so they compare only between sites with like neighbours, and to about 0.03 electron."]}, "run_times": {"this_property": ["r²SCAN single point with electric field gradients, 2 runs (4 atoms): 18 s (18×18×18 k-mesh) and 37 s (25×25×25 k-mesh) on 4 vCPUs (AMD EPYC).", "r²SCAN single point (4 atoms, 15×15×15 k-mesh): 14 s on 4 vCPUs (AMD EPYC).", "Together these used 4.6 vCPU-minutes."]}}